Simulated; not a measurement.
{"formula": "Rb2USCl5", "space_group": "I4mm", "property": "refractive index and optical absorption", "method": {"name": "r²SCAN+U by independent particles, moved to HSE06's gap, without excitons, local fields, phonons or spin–orbit coupling", "program": "dft", "known_error": "We have no test on magnets, and in our tests on 54 other crystals with direct gaps over 1.2 eV, it missed the refractive index measured below the gap by 3% on average."}, "notes": ["In a magnet one shift for all transitions is crude, and those within an ion's own shell, which colour many such crystals, are missing. With uranium, spin–orbit coupling could lower the edge by anything from almost nothing to about 1.2 eV, and no value from this spectrum is corrected for that. If p, d or f levels of uranium form a band edge, spin–orbit coupling mixes them, which can brighten a weak or forbidden transition, though not one that parity forbids. r²SCAN+U misplaces the f levels of uranium, so the transitions from or to them are unreliable.", "Spin–orbit coupling, which is left out, splits a partly filled f shell, and may change the gap and this spectrum markedly.", "The onsets share the error of HSE06's gap. We have no test on such magnets, and in our tests on four magnetic dioxides of actinides HSE06 missed the measured gap by 0.3 eV on average.", "The remaining notes are on the crystal's structure and ground state.", "The ground state's moments on uranium are the spins alone, without the orbital moments that spin–orbit coupling brings. The real moments on uranium, and their order, may be quite different, or they may vanish.", "In our tests on UO₂, CeO₂ and CeF₃, the gap in r²SCAN+U was about 1 to 3 eV too narrow (against the measured gaps in Chen and Kaltsoyannis, J. Phys. Chem. C 126, 11426, 2022; Lukens et al., Chemical Science, 2023; and Itoh et al., Journal of Luminescence, 2009).", "With spin–orbit coupling a gap in r²SCAN+U is usually too narrow, so it needn't be nearer the real one than the gap without.", "r²SCAN+U can choose the wrong magnetic order, or give one to a crystal that really has none."], "structure": {"cell": {"a": 7.316, "c": 10.515}, "sites": [["Rb", "4b", 0, 0.5, 0], ["U", "2a", 0, 0, 0.2414], ["S", "2a", 0, 0, 0.0136], ["Cl", "2a", 0, 0, 0.4889], ["Cl", "8c", 0.2507, 0.2507, 0.252]], "relaxed_in": "r²SCAN+U (U = 1 eV on uranium)", "starting_structure": "a calculated one from the Alexandria database"}, "values": {"refractive_index_at_long_wavelengths": 1.82, "electronic_permittivity": 3.3, "refractive_index_at_589_nm": 1.88, "refractive_index_at_589_nm_by_polarisation": {"across c": 1.81, "along c": 2.01}, "birefringence_at_long_wavelengths": 0.153, "birefringence_at_589_nm": 0.2, "abbe_number": 15, "onset_of_direct_absorption_at_1_per_μm_eV": 3.22, "onset_above_band_gap_eV": 0.17, "onset_of_direct_absorption_at_10_per_μm_eV": 3.62, "direct_absorption_at_589_nm_per_μm": 0, "efficiency_of_an_ideal_solar_cell_0.5_μm_thick_by_direct_absorption_percent": 2.6}, "ground_state": {"method": "r²SCAN+U", "program": "dft", "energy_above_hull_meV_per_atom": 69, "magnetic_order": "antiferromagnetic"}, "notes_on_the_results": {"notes": ["Every transition is moved up by 1.10 eV, which makes the least direct gap 3.16 eV, as in HSE06. The band gap in HSE06 is 3.05 eV, and without phonons nothing is absorbed between the two.", "The transition across r²SCAN+U's least direct gap is forbidden or nearly so: its Kane energy 2|p|²/m is under 0.01 eV. No transition at that point up to 3.0 eV higher has a mean Kane energy of 1 eV.", "The polarisations' onsets lie close together: their spread, from where one reaches 1 per μm to where all do, is 0.05 eV.", "Up to 10 eV, the mean ε₂, smoothed by 0.1 eV, has 5 peaks, of which the lowest in energy and the most prominent are 2.2 at 3.8 eV, 1.3 at 5.4 eV, 3.9 at 6.4 eV and 2.7 at 8.3 eV.", "Sunlight (AM1.5G) offers 1.6 mA/cm² above the band gap of 3.05 eV, of which a film 500 nm thick on a mirror, with no reflection at its front, absorbs 1.0 by direct transitions. With only the radiative loss of a perfect absorber with that gap, a film's efficiency would be 2.6%.", "The remaining notes are on the crystal's structure and ground state.", "The spins lie 7.3 Å or more apart and hardly couple, so they would be paramagnetic at all but the lowest temperatures."]}, "run_times": {"this_property": ["HSE06 single point with band energies (18 atoms, 18 k-points, bands at 4 k-points, spin-polarised): 7.9 min on 16 vCPUs (Intel Xeon).", "HSE06 single point with band energies (18 atoms, 18 k-points, bands at 4 k-points, spin-polarised): 6.0 min on 32 vCPUs (Intel Xeon).", "PBEsol+U single point, 2 runs (18 atoms, 4 k-points, spin-polarised): 14 to 29 s each on 4 vCPUs (Intel Xeon).", "PBEsol+U search for the lowest filling of the orbitals (18 atoms, 4 k-points, spin-polarised, light settings): 25 s on 4 vCPUs (Intel Xeon).", "r²SCAN+U single point with independent-particle optics, 2 runs (18 atoms, 64 k-points, spin-polarised): 38 s (1 k-point for the optics, 59 empty bands) and 5.4 min (122 empty bands, k·p interpolation between the k-points) on 16 vCPUs.", "Together these used 7.0 vCPU-hours."]}}